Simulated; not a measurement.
{"material": "amorphous SiO₂/largely crystalline HfO₂ with an oxide layer of 75% Ta and 25% Ba", "family": "dipole layers between amorphous silica and largely crystalline hafnia", "design": {"dopant": "Ta", "codopant": "Ba", "share": 25}, "added_cations_1e14_per_cm2": {"Ba": 1.81, "Ta": 5.44}, "method": "Learned potentials made this structure. NEP89 quenched the two films, and PET-MAD relaxed them, and then, with every mass set to 25 u, melted the middle of the stack at 5000 K, held it at 3200 K for 4.5 ps, cooled it to 1400 K in 9 ps and then to 100 K, and relaxed it. r²SCAN at 500 eV (PAW, Γ point, dipole correction) then relaxed it for up to 12 steps, towards 0.12 eV/Å. Atoms tagged 0 stayed where the potentials put them, and those tagged 2 moved as one body. The undoped stacks' and crystalline oxides' values were calculated beforehand in the DFT code, with the same PAW files. A threshold shift is the vacuum step of a blank, which is the same stack with a layer of HfO₂, less this stack's.", "check_against_measurements": "This method missed its check: for six elements, differences between mean shifts were 0.32 V off, where 0.25 was allowed and predicting no change gives 0.44. That supports a large change's direction, and not its size. The other quantities are unchecked. No measured shift was compared for Ba.", "limits": "There is no silicon channel, gate metal or fixed charge, and the layer was put at the interface by hand. The potentials have no explicit long-range electrostatics. PET-MAD's energies favour large dipoles more than r²SCAN's do, so it probably exaggerates differences between layers. The slab's free faces can set its gap. The melt's height is fixed by an assumed volume for each oxide, which the added thickness mostly repeats.", "note": "This is one small glass. Its step scatters from glass to glass by 0.6 to 1.2 V, depending on the layer, so only the mean of many is a prediction. A state's shares are as the DFT code divides it among the atoms, and another division would give other shares.", "zero_of_the_shifts": "The blank only adds HfO₂ to HfO₂, which should shift nothing, yet its vacuum step lies 0.26 ± 0.05 V from that of the stack with no layer, for an unknown cause. So the zero of these shifts is unsure by about that much, and those from the blank were mostly more negative than the measured ones.", "threshold_shift_of_all_cells_V": {"mean": -0.51, "standard_error": 0.082, "cells": 127, "mean_from_the_stack_with_no_layer": -0.246}, "r2SCAN": {"vacuum_step_hafnia_less_silica_eV": 0.079, "slab_gap_eV": 3.825, "highest_filled_state_shares": {"O": 0.95, "Si": 0.0, "Hf": 0.05, "Ba": 0.0, "Ta": 0.0}, "lowest_empty_state_shares": {"O": 0.34, "Si": 0.01, "Hf": 0.03, "Ba": 0.01, "Ta": 0.61}, "threshold_shift_V": -0.533, "largest_force_left_eV_per_angstrom": 0.278, "dopants": {"Ba": {"effective_coordination_number": 8.39, "oxygen_bond_angstrom": 2.843, "share_of_its_oxygens_on_Si": 0.42, "share_of_its_oxygens_on_Hf": 0.47}, "Ta": {"effective_coordination_number": 5.02, "oxygen_bond_angstrom": 1.938, "share_of_its_oxygens_on_Si": 0.26, "share_of_its_oxygens_on_Hf": 0.59}}, "Si_O_Si_bridges": 43, "oxygens_on_one_Si": 10, "O_O_bonds": 0}, "structure_from_the_learned_potentials": {"cell_angstrom": [10.5, 10.5, 30.0], "elements": "O O Si Si Si O O O Si O O Si O O Si O Si O Si Si O O O O O Si O Si O O O O Si O Si Si O O Si O O O O Si O O O O O O Si O O Si O O O O O O Si O Si O Si Si O O O Si Si O O O O O O O Hf O O Hf O Hf O Hf Hf O Hf O Hf Hf O O Hf O O O Hf O O O O O O Hf O O Hf O O Hf O O Hf O Hf O Hf O Hf Hf Hf O Hf O Hf O O O Hf O O O O O O O O O Hf O O Hf O O Ba O O O Ta O Ta Ta Ta O O O Ta O O O O O O O Ba Ta O", "tags": "1110001110011001101110100001111000000010001001111010111100111110101110002211112111212211122112112221222112211121111121111221221112121211221111121111111111111111111111111", "positions_angstrom": [[3.481, 9.717, 9.911], [9.542, 0.734, 10.795], [0.731, 6.452, 11.205], [5.177, 0.056, 6.977], [10.236, 8.836, 7.363], [8.065, 0.122, 8.676], [2.152, 3.68, 14.052], [1.561, 0.801, 10.632], [5.757, 0.487, 12.827], [1.141, 4.42, 7.756], [4.697, 5.555, 5.796], [1.703, 3.66, 12.512], [8.738, 1.441, 17.329], [2.021, 5.082, 5.392], [1.091, 3.98, 6.19], [1.297, 7.846, 11.798], [8.211, 1.683, 18.881], [6.965, 6.523, 6.94], [9.067, 10.026, 9.803], [4.783, 4.708, 9.58], [1.213, 6.277, 9.679], [5.476, 10.496, 8.54], [8.063, 6.801, 9.318], [4.266, 1.364, 6.578], [8.49, 2.088, 6.947], [3.159, 6.142, 5.922], [2.283, 10.496, 5.606], [5.13, 9.819, 9.965], [1.096, 5.128, 12.11], [3.913, 1.662, 10.017], [4.864, 6.012, 10.496], [9.384, 10.019, 6.567], [2.674, 8.983, 6.12], [4.204, 9.258, 6.697], [2.622, 1.268, 6.59], [8.585, 3.684, 6.603], [8.774, 4.814, 7.784], [2.877, 6.382, 7.509], [2.748, 0.635, 9.609], [6.706, 0.15, 6.37], [2.934, 7.616, 5.238], [1.292, 8.655, 6.951], [9.616, 6.506, 11.384], [8.154, 0.487, 7.098], [1.854, 2.555, 6.011], [8.484, 8.909, 10.825], [3.198, 4.534, 9.276], [5.023, 9.915, 13.801], [5.385, 3.564, 10.585], [9.471, 7.399, 7.17], [4.32, 2.571, 11.276], [7.084, 4.106, 6.012], [5.491, 6.946, 15.267], [0.38, 0.997, 11.666], [5.652, 8.316, 10.136], [4.698, 7.555, 12.636], [10.009, 3.853, 5.757], [5.543, 4.683, 8.16], [6.555, 4.83, 17.555], [7.079, 6.873, 11.758], [8.315, 7.3, 10.814], [2.442, 8.917, 13.889], [1.034, 8.798, 13.103], [2.164, 1.002, 8.15], [5.534, 7.204, 11.317], [2.068, 5.464, 8.572], [7.138, 1.013, 13.518], [5.851, 0.047, 11.251], [4.742, 1.801, 12.652], [8.352, 6.4, 7.802], [6.032, 5.204, 6.686], [10.206, 9.215, 8.943], [9.127, 3.377, 23.117], [1.622, 10.238, 22.499], [1.841, 1.769, 20.784], [9.403, 2.512, 15.162], [9.237, 4.676, 17.27], [6.688, 2.16, 18.91], [3.064, 8.638, 22.947], [1.502, 7.266, 18.812], [7.487, 4.547, 21.02], [0.98, 9.159, 18.227], [9.706, 8.721, 24.762], [5.616, 3.667, 21.704], [1.652, 1.643, 24.424], [2.833, 1.601, 22.761], [8.082, 8.929, 19.23], [4.733, 5.782, 21.859], [10.278, 2.854, 17.173], [3.881, 3.42, 22.913], [8.439, 1.458, 22.913], [0.297, 0.19, 20.928], [2.776, 9.982, 18.614], [6.563, 4.794, 23.658], [5.637, 0.076, 21.803], [4.339, 3.815, 15.908], [9.518, 7.071, 22.876], [6.965, 7.784, 24.688], [5.689, 6.658, 23.737], [4.372, 1.09, 17.625], [9.632, 10.213, 22.622], [1.257, 3.593, 22.624], [1.733, 8.689, 24.577], [6.763, 2.025, 22.033], [2.273, 5.205, 20.672], [0.378, 6.964, 24.337], [1.476, 6.853, 22.638], [5.169, 4.279, 19.8], [8.059, 5.107, 19.149], [3.531, 3.3, 18.46], [1.645, 5.068, 24.646], [5.392, 2.926, 17.611], [0.558, 0.547, 18.952], [6.718, 9.457, 17.924], [0.336, 3.48, 20.72], [9.77, 6.188, 19.235], [8.472, 5.281, 22.878], [2.788, 5.509, 17.466], [2.481, 1.558, 18.686], [0.301, 6.929, 16.206], [0.748, 7.025, 20.725], [2.776, 5.214, 22.938], [0.264, 3.426, 24.318], [9.116, 3.023, 19.25], [8.135, 8.581, 23.284], [9.648, 1.461, 24.605], [4.752, 9.648, 18.039], [10.123, 5.186, 21.389], [9.838, 1.851, 21.418], [7.132, 10.374, 23.281], [5.729, 7.483, 20.757], [9.668, 5.252, 24.658], [9.463, 8.708, 17.744], [5.149, 8.429, 22.5], [7.154, 6.881, 22.284], [10.306, 8.791, 20.22], [3.694, 6.804, 23.999], [4.06, 0.062, 23.185], [2.472, 8.259, 21.102], [7.246, 6.983, 19.38], [0.556, 5.73, 17.713], [5.081, 9.422, 20.087], [4.486, 1.664, 21.217], [0.44, 10.311, 24.211], [0.944, 3.732, 18.784], [0.607, 10.374, 12.821], [9.732, 5.213, 14.265], [8.55, 10.024, 15.376], [10.302, 8.163, 13.923], [4.47, 6.85, 19.199], [6.862, 5.885, 15.93], [1.546, 1.839, 16.949], [9.733, 8.547, 15.798], [2.808, 4.792, 15.611], [3.594, 5.214, 19.27], [6.439, 1.999, 16.075], [0.539, 2.506, 12.294], [8.263, 7.105, 15.776], [4.168, 8.116, 14.45], [3.001, 3.4, 11.655], [7.274, 4.731, 14.658], [7.33, 9.018, 21.137], [0.818, 9.544, 16.245], [0.966, 4.344, 16.134], [8.521, 0.386, 19.767], [3.05, 6.413, 14.735], [2.91, 0.884, 15.041], [7.959, 1.323, 15.277], [4.094, 8.995, 16.166]]}, "structure_after_r2SCAN": {"cell_angstrom": [10.5, 10.5, 30.0], "elements": "O O Si Si Si O O O Si O O Si O O Si O Si O Si Si O O O O O Si O Si O O O O Si O Si Si O O Si O O O O Si O O O O O O Si O O Si O O O O O O Si O Si O Si Si O O O Si Si O O O O O O O Hf O O Hf O Hf O Hf Hf O Hf O Hf Hf O O Hf O O O Hf O O O O O O Hf O O Hf O O Hf O O Hf O Hf O Hf O Hf Hf Hf O Hf O Hf O O O Hf O O O O O O O O O Hf O O Hf O O Ba O O O Ta O Ta Ta Ta O O O Ta O O O O O O O Ba Ta O", "tags": "1110001110011001101110100001111000000010001001111010111100111110101110002211112111212211122112112221222112211121111121111221221112121211221111121111111111111111111111111", "positions_angstrom": [[3.442, 9.846, 9.966], [9.505, 0.786, 10.73], [0.667, 6.576, 11.159], [5.177, 0.056, 6.977], [10.236, 8.836, 7.363], [8.065, 0.122, 8.676], [1.864, 3.731, 14.056], [1.518, 1.016, 10.61], [5.452, 0.621, 12.803], [1.141, 4.42, 7.756], [4.697, 5.555, 5.796], [1.514, 3.808, 12.5], [8.242, 1.728, 17.168], [2.021, 5.082, 5.392], [1.091, 3.98, 6.19], [1.115, 8.031, 11.69], [7.616, 1.915, 18.688], [6.965, 6.523, 6.94], [9.064, 10.039, 9.795], [4.776, 4.771, 9.586], [1.214, 6.304, 9.662], [5.476, 10.496, 8.54], [7.973, 6.849, 9.28], [4.266, 1.364, 6.578], [8.49, 2.088, 6.947], [3.159, 6.142, 5.922], [2.283, 10.496, 5.606], [5.088, 9.914, 9.998], [0.996, 5.321, 12.155], [3.849, 1.848, 9.933], [4.845, 6.14, 10.391], [9.384, 10.019, 6.567], [2.674, 8.983, 6.12], [4.204, 9.258, 6.697], [2.622, 1.268, 6.59], [8.585, 3.684, 6.603], [8.774, 4.814, 7.784], [2.877, 6.382, 7.509], [2.719, 0.756, 9.631], [6.706, 0.15, 6.37], [2.934, 7.616, 5.238], [1.292, 8.655, 6.951], [9.543, 6.536, 11.269], [8.154, 0.487, 7.098], [1.854, 2.555, 6.011], [8.439, 8.949, 10.808], [3.204, 4.555, 9.257], [4.834, 9.968, 13.739], [5.278, 3.685, 10.703], [9.471, 7.399, 7.17], [4.113, 2.71, 11.267], [7.084, 4.106, 6.012], [5.221, 7.101, 15.435], [0.301, 1.163, 11.61], [5.636, 8.435, 10.228], [4.616, 7.552, 12.654], [10.009, 3.853, 5.757], [5.543, 4.683, 8.16], [6.082, 4.984, 17.603], [7.032, 6.899, 11.751], [8.233, 7.351, 10.773], [2.225, 8.971, 13.838], [0.839, 8.955, 13.032], [2.164, 1.002, 8.15], [5.473, 7.264, 11.345], [2.068, 5.464, 8.572], [6.724, 1.381, 13.437], [5.741, 0.232, 11.239], [4.318, 1.817, 12.604], [8.352, 6.4, 7.802], [6.032, 5.204, 6.686], [10.206, 9.215, 8.943], [8.259, 3.702, 22.917], [0.753, 10.563, 22.298], [0.985, 2.142, 20.587], [8.876, 2.899, 15.027], [8.516, 5.226, 16.908], [6.071, 2.256, 18.825], [2.196, 8.963, 22.746], [0.872, 7.586, 18.632], [6.631, 4.837, 20.918], [0.406, 9.447, 17.884], [8.837, 9.046, 24.561], [4.809, 4.057, 21.603], [0.784, 1.968, 24.223], [1.964, 1.926, 22.56], [7.575, 9.052, 19.097], [3.866, 6.082, 21.652], [9.744, 3.232, 16.952], [3.013, 3.745, 22.712], [7.57, 1.783, 22.712], [-0.569, 0.53, 20.705], [2.221, 10.207, 18.203], [5.694, 5.119, 23.457], [4.759, 0.381, 21.6], [3.845, 4.095, 15.969], [8.65, 7.396, 22.676], [6.096, 8.109, 24.488], [4.821, 6.983, 23.536], [3.81, 1.413, 17.535], [8.764, 10.538, 22.421], [0.388, 3.918, 22.423], [0.864, 9.014, 24.376], [5.806, 2.327, 21.911], [1.44, 5.497, 20.534], [-0.49, 7.289, 24.136], [0.607, 7.178, 22.438], [4.427, 4.49, 19.653], [7.498, 5.45, 19.195], [2.776, 3.568, 18.376], [0.776, 5.393, 24.446], [4.779, 3.252, 17.654], [0.049, 0.708, 18.79], [6.214, 9.735, 17.865], [-0.422, 3.802, 20.491], [9.037, 6.77, 18.929], [7.603, 5.606, 22.678], [2.13, 5.794, 17.346], [1.943, 1.732, 18.66], [-0.069, 7.402, 16.001], [0.03, 7.387, 20.478], [1.907, 5.539, 22.737], [-0.604, 3.751, 24.117], [8.435, 3.342, 19.0], [7.266, 8.906, 23.083], [8.779, 1.786, 24.405], [4.27, 9.99, 17.854], [9.073, 5.461, 20.956], [8.993, 2.215, 21.218], [6.263, 10.699, 23.081], [4.945, 7.825, 20.545], [8.8, 5.577, 24.458], [8.882, 9.057, 17.441], [4.28, 8.754, 22.299], [6.284, 7.209, 22.092], [9.542, 9.085, 20.098], [2.825, 7.129, 23.798], [3.191, 0.387, 22.984], [1.69, 8.595, 20.89], [6.519, 7.233, 19.274], [-0.111, 6.16, 17.465], [4.304, 9.703, 19.88], [3.514, 1.824, 20.867], [-0.429, 10.636, 24.011], [0.129, 4.314, 18.57], [0.576, 10.581, 12.78], [9.224, 5.482, 13.932], [8.013, 10.37, 15.156], [9.949, 8.447, 13.672], [3.764, 7.053, 19.038], [6.69, 5.976, 15.988], [0.942, 2.207, 16.938], [9.167, 8.885, 15.49], [2.327, 5.018, 15.554], [2.828, 5.462, 19.162], [5.912, 2.306, 16.052], [0.333, 2.695, 12.18], [7.885, 7.381, 15.373], [3.99, 8.196, 14.443], [2.796, 3.562, 11.609], [6.797, 4.878, 14.621], [6.561, 9.338, 20.896], [0.273, 9.956, 15.944], [0.369, 4.709, 15.896], [8.027, 0.612, 19.545], [2.782, 6.55, 14.634], [2.348, 0.962, 15.044], [7.43, 1.703, 15.216], [3.741, 9.218, 16.046]]}, "run_times": ["melt and quench of 2 cells with the learned potential PET-MAD, 64 runs (169 atoms): 2,035 to 5,130 s each on 4 vCPUs (AMD EPYC, Intel Xeon).", "r²SCAN relaxation, 128 runs (169 atoms): 124 to 1,449 s each on 16 vCPUs (AMD EPYC, Intel Xeon).", "HSE06 single point, 4 runs (169 atoms): 440 to 736 s each on 16 vCPUs (AMD EPYC, Intel Xeon)."]}